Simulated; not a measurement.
{"formula": "BaGdAuTe3", "space_group": "Cmcm", "property": "refractive index and optical absorption", "method": {"name": "r²SCAN+rVV10 by independent particles, moved to HSE06's gap, without excitons, local fields, phonons or spin–orbit coupling", "program": "dft", "known_error": "We have no test on magnets, and in our tests on 54 other crystals with direct gaps over 1.2 eV, it missed the refractive index measured below the gap by 3% on average."}, "notes": ["In a magnet one shift for all transitions is crude, and those within an ion's own shell, which colour many such crystals, are missing. If p, d or f levels of Au and Te form a band edge, spin–orbit coupling mixes them, which can brighten a weak or forbidden transition, though not one that parity forbids, and can shrink the spread between polarisations. r²SCAN+rVV10 misplaces the f levels of Gd, so the transitions from or to them are unreliable.", "The onsets share the error of HSE06's gap. In our tests on 150 semiconductors to which it gave 1 to 4 eV, HSE06 missed the measured gap by 0.3 eV on average, and was up to about 1 eV too narrow in ionic ones.", "Coordinates of k are in the reciprocal axes of the conventional cell.", "The remaining notes are on the crystal's structure and ground state.", "Without spin–orbit coupling, a narrow gap in r²SCAN+rVV10 of a compound of Sb, Te, Hg or Tl can be too wide as well as too narrow.", "With spin–orbit coupling a gap in r²SCAN+rVV10 is usually too narrow, so it needn't be nearer the real one than the gap without.", "r²SCAN+rVV10 can choose the wrong magnetic order, or give one to a crystal that really has none."], "caution": "Some of these results are doubtful; see the notes after them.", "values": {"refractive_index_at_long_wavelengths": 2.99, "electronic_permittivity": 8.94, "refractive_index_at_589_nm": 3.55, "refractive_index_at_589_nm_by_polarisation": {"along a": 3.51, "along b": 3.47, "along c": 3.67}, "birefringence_at_long_wavelengths": 0.093, "birefringence_at_589_nm": 0.2, "abbe_number": null, "onset_of_direct_absorption_at_1_per_μm_eV": 1.6, "onset_above_band_gap_eV": 0.45, "onset_of_direct_absorption_at_10_per_μm_eV": 2.48, "direct_absorption_at_589_nm_per_μm": 4.0, "efficiency_of_an_ideal_solar_cell_0.5_μm_thick_by_direct_absorption_percent": 20.0}, "structure": {"cell": {"a": 4.47, "b": 14.958, "c": 11.448}, "sites": [["Ba", "4c", 0, 0.2431, 0.25], ["Gd", "4a", 0, 0, 0], ["Au", "4c", 0, 0.5352, 0.25], ["Te", "4c", 0, 0.9209, 0.25], ["Te", "8f", 0, 0.359, 0.5527]], "relaxed_in": "r²SCAN+rVV10", "starting_structure": "a calculated one from the Open Quantum Materials Database"}, "ground_state": {"method": "r²SCAN+rVV10", "program": "dft", "energy_above_hull_meV_per_atom": 0, "magnetic_order": "antiferromagnetic", "kind_of_order_is_decided_in_this_method": false}, "notes_on_the_results": {"notes": ["Every transition is moved up by 0.34 eV, which makes the least direct gap 1.43 eV, as in HSE06. The band gap in HSE06 is 1.15 eV, and without phonons nothing is absorbed between the two.", "The transition across r²SCAN+rVV10's least direct gap, at a point near k = (0, 0.25, 0), is weak: its Kane energy 2|p|²/m is 0.27 eV, as a mean over polarisations (0.82 along a, 0.00 along b and 0.00 along c). The first transition at that point whose mean Kane energy is 1 eV or more lies 0.68 eV higher.", "Some polarisation reaches 1 per μm at 1.43 eV, and at 2.02 eV all of them do, a spread of 0.58 eV. By axis, it is first reached at 1.43 eV along a, 1.81 eV along b and 2.02 eV along c. In between, the strongest absorption falls back to 2.0 per μm, at 1.88 eV.", "Up to 8 eV, the mean ε₂, smoothed by 0.1 eV, has a peak of 14 at 3.5 eV.", "Light of 589 nm lies above the direct gap, so the index there is the real part of a complex one, which we haven't tested and which can change fast with the wavelength. The mean index rises by 0.4116 from 656 to 486 nm, for an Abbe number of 6.2, which doesn't count, since the crystal absorbs at or near those wavelengths.", "Sunlight (AM1.5G) offers 42.7 mA/cm² above the band gap of 1.15 eV, of which a film 500 nm thick on a mirror, with no reflection at its front, absorbs 25.9 by direct transitions. With only the radiative loss of a perfect absorber with that gap, a film's efficiency would be 20.0%.", "Spin–orbit coupling, which is left out, narrows the band gap by an estimated 0.18 eV, and may move the onsets by as much. The absorption at 589 nm could then be much stronger.", "The remaining notes are on the crystal's structure and ground state.", "The magnetic order is undecided, since the lowest states are too close to rank with confidence.", "The gap depends on the order: in r²SCAN+rVV10 and on the same k-points, another state, with a net moment of 7.0 μB per formula unit, has a gap that is 0.20 eV narrower."]}, "run_times": {"this_property": ["HSE06 single point with band energies (12 atoms, 24 k-points, bands at 6 k-points, spin-polarised): 44 s on 16 vCPUs (AMD EPYC).", "PBEsol+U single point (12 atoms, 10 k-points, spin-polarised): 13 s on 4 vCPUs (Intel Xeon).", "HSE06 single point (12 atoms, 24 k-points, spin-polarised): 56 s on 16 vCPUs (Intel Xeon).", "r²SCAN+rVV10 single point with independent-particle optics (12 atoms, 120 k-points, 60-point k-mesh for the optics, 196 bands, k·p interpolation between the k-points, spin-polarised): 89 s on 16 vCPUs (Intel Xeon).", "r²SCAN+rVV10 single point with independent-particle optics (12 atoms, 120 k-points, 1 k-point for the optics, 54 empty bands, spin-polarised): 3.2 min on 16 vCPUs (Intel Xeon).", "Together these used 1.7 vCPU-hours."]}}